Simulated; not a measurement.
{"formula": "CaNiGa3Ge", "space_group": "I4mm", "property": "orbital make-up of the electronic states", "method": {"name": "r²SCAN, with Löwdin's projections of the states", "program": "our DFT code", "known_error": "In our tests on 61 crystals, our DFT code and VASP agreed within 0.05 eV on a centre and 1 point on a share nine times in ten, but another choice of orbitals often changes a share by 10 to 60% of itself, and typically moves a centre by 0.1 eV, or by 0.3 for an early metal's d and 0.7 for a metal's p."}, "notes": ["Our DFT code projects the states on free atoms' orbitals, made orthogonal by Löwdin's method, and our own script averages over energy, so counts and shares are approximate.", "A shell's centre is the mean energy of the middle 80% of its filled states, over all its element's atoms, and its marks are the means around their 10% and 90% points. Its count includes its share of the bonds, so a formally empty shell has one too.", "Energies are from the Fermi level, and states are counted down to −12 eV, or −17 for Ga 4s, Ga 4p, Ge 4s and Ge 4p. A shell may have gaps between its marks, so its centre is a mean and needn't be a level. Weight in a distant band can pull a mark far out, and the centre too.", "Densities of states are of both spins, and are converged to about 5%, except beside narrow peaks and in dips. Those at the Fermi level are averaged over about 0.1 eV, so beside a steep edge they take in its tail.", "The rest of the states lies in shells that aren't named, such as most elements' outer s, or in no orbital, as between the atoms. Most metals' empty p shells aren't projected on, so their neighbours' counts and shares take in part of that weight.", "The empty d shell of Ca is projected on for the shares, and not for the counts.", "The d shell of Ca is wide enough to take in part of the neighbours' states, so its weight at the Fermi level can be too high."], "structure": {"cell": {"a": 4.185, "c": 24.001}, "sites": [["Ca", "2a", 0, 0, 0], ["Ca", "2a", 0, 0, 0.3006], ["Ni", "2a", 0, 0, 0.1414], ["Ni", "2a", 0, 0, 0.8629], ["Ga", "4b", 0, 0.5, 0.0887], ["Ga", "4b", 0, 0.5, 0.1973], ["Ga", "4b", 0, 0.5, 0.4066], ["Ge", "2a", 0, 0, 0.4973], ["Ge", "2a", 0, 0, 0.7674]], "relaxed_in": "r²SCAN", "starting_structure": "a calculated one, made by putting other elements into a structure from the Materials Project or the Crystallography Open Database and relaxing it with the learned potential PET-OMat"}, "values": {"filled_shells": {"Ni 3d": {"electrons_per_atom": 8.9, "centre_eV": -2.37, "lower_mark_eV": -3.5, "upper_mark_eV": -1.3}, "Ga 4s": {"electrons_per_atom": 1.2, "centre_eV": -6.44, "lower_mark_eV": -9.9, "upper_mark_eV": -2.2}, "Ga 4p": {"electrons_per_atom": 2.2, "centre_eV": -3.7, "lower_mark_eV": -8.8, "upper_mark_eV": -0.7}, "Ge 4s": {"electrons_per_atom": 1.5, "centre_eV": -8.34, "lower_mark_eV": -10.7, "upper_mark_eV": -3.8}, "Ge 4p": {"electrons_per_atom": 3.1, "centre_eV": -2.92, "lower_mark_eV": -6.8, "upper_mark_eV": -0.9}}, "states_at_the_fermi_level_per_eV_per_atom": 0.3, "mean_states_per_eV_per_atom_in_ranges_from_the_fermi_level": {"−1.5 to 0 eV": 0.41, "−0.3 to 0 eV": 0.32, "0 to 0.3 eV": 0.29, "0 to 1.5 eV": 0.32}, "shares_at_the_fermi_level_percent": {"Ga 4p": 38, "Ni 3d": 20, "Ca 3d": 13, "Ge 4p": 13, "Ga 4s": 10, "Ge 4s": 3, "the rest": 4}, "states_at_the_fermi_level_per_eV_per_atom_of_its_element": {"Ca 3d": 0.23, "Ni 3d": 0.37, "Ga 4s": 0.059, "Ga 4p": 0.23, "Ge 4s": 0.049, "Ge 4p": 0.23}}, "ground_state": {"method": "r²SCAN", "program": "our DFT code", "energy_above_hull_meV_per_atom": 75, "magnetic_order": "none"}, "notes_on_the_results": {"notes": ["Within 1.5 eV of the Fermi level the density of states, per eV and atom and averaged over about 0.1 eV, is highest (0.67) at the lower end of that range. Within 1.5 eV of the Fermi level it is lowest (0.20) at the upper end of that range."]}, "run_times": {"this_property": ["Our DFT code, r²SCAN single point with density of states, 2 runs (12 atoms, 9×9×9 k-mesh, 16×16×16 k-mesh for the density of states): 78 s to 2.3 min each on 16 vCPUs.", "Of these, the runs added for the analysis of the shells (methods run: r²SCAN) used 37 vCPU-minutes.", "Of these, the runs added for the analysis of the Fermi level (methods run: r²SCAN) used 21 vCPU-minutes.", "A calculation may also rest on runs that weren't added for it."]}}